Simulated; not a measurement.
{"material": "amorphous Co₇₉B₁₁Si₁₀", "nominal_atomic_percent": {"B": 11.0, "Co": 79.0, "Si": 10.0}, "how_its_cells_were_made": "The learned potential PET-OMat-S 1.0 cooled 4 melts of about 100 atoms (starting temperature 2500 to 2700 K) at 68 to 74 K/ps, with its pressure corrected to DFT's, to 45% of their starting temperature, and then to 300 K in a few ps. VASP, in r²SCAN at one k-point, with collinear spin from a ferromagnetic start, then relaxed each glass's atoms and volume at 0 K. So fast a quench leaves more disorder than a real glass has, and the composition may really crystallise or unmix.", "cell": "Number 3 of 4. One cell's values scatter about the glass's.", "atoms_in_the_cell": {"B": 11, "Co": 79, "Si": 10}, "structure": {"method": "A learned potential's quench, relaxed in r²SCAN by VASP.", "cubic_cell_side_angstrom": 10.103, "positions_angstrom": {"B": [[0.82, 2.29, 3.16], [7.8, 0.02, 5.05], [6.16, 2.66, 7.62], [7.64, 1.55, 4.23], [4.62, 4.28, 9.87], [4.73, 1.8, 3.3], [3.25, 0.46, 6.07], [1.7, 4.53, 6.49], [1.7, 4.88, 1.11], [7.35, 9.21, 8.54], [2.83, 9.85, 1.91]], "Co": [[2.55, 5.3, 8.23], [7.76, 5.29, 3.09], [0.94, 0.81, 1.67], [3.56, 4.65, 5.71], [0.44, 5.17, 9.68], [7.19, 1.2, 8.71], [1.0, 3.43, 8.1], [3.72, 7.86, 2.35], [8.98, 1.64, 2.68], [6.94, 9.45, 0.53], [5.59, 8.14, 8.64], [2.35, 6.79, 6.27], [5.63, 6.34, 2.96], [3.83, 8.69, 0.25], [9.33, 9.77, 6.37], [6.67, 9.41, 6.71], [4.97, 4.4, 7.76], [6.63, 1.66, 0.93], [0.51, 3.08, 1.16], [4.34, 8.87, 6.63], [2.0, 4.03, 2.91], [9.43, 9.42, 3.86], [9.71, 3.82, 3.72], [7.75, 3.55, 4.82], [6.55, 6.73, 6.73], [8.2, 3.46, 1.49], [8.03, 7.63, 9.7], [6.1, 5.29, 5.02], [2.81, 8.02, 8.31], [3.59, 2.05, 5.0], [5.16, 0.18, 9.41], [1.69, 6.42, 2.52], [1.52, 9.18, 0.13], [2.62, 3.5, 9.98], [7.48, 1.68, 6.33], [0.36, 5.84, 7.16], [1.53, 3.07, 5.05], [7.32, 4.25, 7.11], [9.98, 7.32, 1.04], [2.83, 1.83, 2.68], [6.64, 3.56, 9.5], [1.34, 0.56, 4.23], [3.68, 5.2, 1.49], [9.13, 9.73, 9.13], [8.12, 5.57, 0.59], [7.29, 0.0, 2.85], [9.54, 3.66, 6.38], [5.55, 3.1, 5.62], [0.98, 1.46, 9.37], [9.18, 9.41, 1.47], [5.75, 0.62, 4.63], [9.91, 5.2, 1.99], [9.56, 1.69, 5.03], [4.26, 6.27, 9.58], [3.13, 1.08, 0.35], [4.48, 3.82, 3.48], [2.14, 6.82, 0.25], [7.55, 8.02, 4.8], [4.6, 7.31, 4.98], [3.11, 2.85, 7.29], [6.44, 5.87, 8.98], [1.88, 9.13, 6.09], [1.25, 8.74, 2.49], [5.02, 1.11, 6.93], [8.51, 7.77, 7.33], [4.84, 0.24, 2.02], [3.03, 0.39, 8.19], [6.53, 2.7, 3.04], [9.63, 7.06, 3.55], [4.59, 2.77, 1.29], [1.01, 5.47, 4.75], [0.32, 7.45, 8.86], [6.04, 4.7, 1.39], [1.32, 1.33, 6.63], [4.63, 2.34, 9.01], [8.95, 3.39, 9.18], [3.51, 9.75, 4.07], [8.58, 5.79, 5.44], [7.7, 7.64, 2.23]], "Si": [[9.35, 1.61, 7.71], [4.36, 6.53, 7.24], [0.05, 7.64, 5.73], [8.94, 1.44, 0.34], [5.87, 7.29, 0.83], [8.62, 5.65, 8.36], [5.65, 8.62, 3.37], [2.2, 7.84, 4.28], [3.45, 5.79, 3.76], [0.91, 9.57, 8.03]]}}, "density": {"method": "The volume that VASP's r²SCAN gave after the learned potential's quench.", "known_error": "Against 31 measured amorphous metals it was 3% high on average, and its root-mean-square error in a change was 9%.", "g_per_cm3": 8.14}}